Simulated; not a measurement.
{"formula": "Sc4AlGeN2", "space_group": "P-6m2", "property": "plasma frequency and Fermi velocity", "method": {"name": "r²SCAN", "program": "The DFT code and BoltzTraP2 26.3.1", "known_error": "In our tests on 28 metals, its plasma frequencies missed the measured ones by 13% in the median and were mostly too high, most of all in the magnets Fe and FeSn, at 1.7 and 2.6 times the measured."}, "notes": ["BoltzTraP2 interpolated the bands from 320 irreducible k-points. The sums over the Fermi surface are at 300 K, without spin–orbit coupling. The plasma frequency is Drude's, unscreened. All electrons are taken to have one mean free path λ, which isn't calculated. Correlations that make electrons heavier are left out."], "values": {"plasma_frequency_eV": 3.92, "rms_fermi_velocity_1e5_m_per_s": 4.68, "resistivity_times_mean_free_path_1e-16_ohm_m2": 15.8, "lowest_plasma_frequency_eV": 1.3, "highest_plasma_frequency_eV": 4.72, "resistivity_times_mean_free_path_along_best_axis_1e-16_ohm_m2": 11.2, "resistivity_times_mean_free_path_along_worst_axis_1e-16_ohm_m2": 92.6}, "structure": {"cell": {"a": 3.221, "c": 14.007}, "sites": [["Sc", "2g", 0, 0, 0.3447], ["Sc", "2h", "1/3", "2/3", 0.1703], ["Al", "1a", 0, 0, 0], ["Ge", "1d", "1/3", "2/3", 0.5], ["N", "2i", "2/3", "1/3", 0.2583]], "relaxed_in": "r²SCAN", "starting_structure": "a calculated one from the Open Quantum Materials Database"}, "ground_state": {"method": "r²SCAN", "program": "dft", "energy_above_hull_meV_per_atom": 141, "magnetic_order": "none"}, "notes_on_the_results": {"notes": ["The plasma frequency is 4.72 eV in the ab plane and 1.30 along c, with a root mean square of 3.92. On their own k-mesh, these sums have 0.42 states per eV and atom at the Fermi level.", "The resistivity times λ is 11.2 × 10⁻¹⁶ Ω m² in the ab plane and 92.6 along c, with a harmonic mean of 15.8."]}, "run_times": {"this_property": ["r²SCAN single point with band energies, 2 runs (8 atoms, 432 k-points): 12 s (bands at 72 k-points) and 16 s (bands at 132 k-points) on 4 vCPUs (AMD EPYC).", "r²SCAN single point with band energies, 3 runs (8 atoms, 432 k-points, bands at 320 k-points): 10 to 17 s each on 16 vCPUs, summing to 39 s.", "BoltzTraP2, band interpolation and Boltzmann transport, 3 runs (8 atoms, 5 bands): from 4 s (72 irreducible k-points) to 6 s (320 irreducible k-points) on 4 vCPUs (AMD EPYC), summing to 15 s.", "Together these used 13 vCPU-minutes."]}}